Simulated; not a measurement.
{"material": "amorphous SiO₂/largely crystalline HfO₂ with an oxide layer of 75% Ga and 25% Sm", "family": "dipole layers between amorphous silica and largely crystalline hafnia", "design": {"dopant": "Ga", "codopant": "Sm", "share": 25}, "added_cations_1e14_per_cm2": {"Ga": 5.44, "Sm": 1.81}, "method": "Learned potentials made this structure. NEP89 quenched the two films, and PET-MAD relaxed them, and then, with every mass set to 25 u, melted the middle of the stack at 5000 K, held it at 3200 K for 4.5 ps, cooled it to 1400 K in 9 ps and then to 100 K, and relaxed it. r²SCAN in our DFT code at 500 eV (PAW, Γ point, dipole correction) then relaxed it for up to 12 steps, towards 0.12 eV/Å. Atoms tagged 0 stayed where the potentials put them, and those tagged 2 moved as one body. The undoped stacks' and crystalline oxides' values were calculated beforehand in our DFT code, with the same PAW files. A threshold shift is the vacuum step of a blank, which is the same stack with a layer of HfO₂, less this stack's. The learned potential is poor for open 4f shells, so it melted Y in place of Sm, and only the DFT relaxation tells the two apart. There Sm is trivalent, with its 4f electrons held in the core, so their levels are left out of the gap.", "check_against_measurements": {"summary": "This method missed its check against measured shifts twice. At first, against the stack with no layer, only three of La, Al, Y, Mg and Sc had the right sign, where four were asked. The blank was brought in after that, and Ti, Ta, Sr and three lanthanides were tried, the last with Y standing in for them in the melt. Differences between layers were then 0.32 V off (root mean square), where 0.25 was allowed and predicting no change gives 0.44. Against the blank, ten of the 11 shifts were too negative, and two of the three measured as positive weren't reproduced. The most negative shift was about twice the largest reported for it, and for the four new elements with negative measured shifts, differences were no better than predicting none. So the check supports a large change's direction, and not its size. Most measured doses are unknown, and two values are inferred from abstracts. The other elements, and the gap, thickness and energy, are unchecked.", "properties": {"threshold shift": {"bar": "missed, with differences between layers 0.32 V off, where 0.25 was allowed and predicting no change gives 0.44, and two of three measured positive shifts not reproduced", "least_change_taken_as_resolved": "0.75 V"}}}, "limits": "There is no silicon channel, gate metal or fixed charge, and the layer was put at the interface by hand. The potentials have no explicit long-range electrostatics. PET-MAD's energies favour large dipoles more than r²SCAN's do, so it probably exaggerates differences between layers. The slab's free faces can set its gap. The melt's height is fixed by an assumed volume for each oxide, which the added thickness mostly repeats.", "caution": "Some of these results are doubtful; see the notes after them.", "zero_of_the_shifts": "The blank only adds HfO₂ to HfO₂, which should shift nothing, yet its vacuum step lies 0.26 ± 0.05 V from that of the stack with no layer, for an unknown cause. So the zero of these shifts is unsure by about that much, and those from the blank were mostly more negative than the measured ones. This layer's mean shift is negative from the blank and positive from the stack with no layer, so the calculation doesn't show which way it moves a threshold.", "cells": 127, "threshold_shift_V": {"mean": -0.118, "standard_error": 0.086}, "added_thickness_angstrom": {"mean": 2.272, "standard_error": 0.021}, "slab_gap_r2SCAN_plus_HSE06_opening_eV": {"mean": 4.843, "standard_error": 0.05}, "energy_per_cation_from_crystalline_oxide_eV": {"mean": 0.191, "standard_error": 0.028}, "single_cells_shifts_V": [0.53, -0.76, -1.84, -0.85, -0.25, -0.09, 0.86, 0.17, 1.41, -0.44, -0.78, -1.17, -0.47, 0.21, -0.01, 0.73, -1.86, -0.58, 0.6, 1.13, -0.22, -0.05, 0.61, -1.67, -0.4, 0.65, -0.24, -3.37, -1.24, 1.52, -0.79, 0.24, -0.28, 1.4, 1.51, -0.63, -0.15, 2.02, 0.72, -0.24, 0.35, 1.0, -0.51, 0.11, 1.36, 0.16, -0.57, 0.47, 1.56, 0.02, 0.04, -0.62, -0.13, 0.33, -0.49, 0.27, -1.71, 0.08, 0.34, -0.29, -0.23, -2.5, 0.31, -0.48, -0.46, -0.66, -1.72, 0.42, -0.97, 0.36, 0.78, 1.76, 0.49, -0.13, -0.6, -0.87, -0.1, -1.07, -2.14, 0.26, -0.56, -1.9, -0.0, -0.88, 0.22, -1.17, -0.96, 1.92, -0.28, 0.06, -0.48, -0.17, 0.01, -1.37, -0.84, 1.06, -0.32, 1.25, 0.49, -2.22, -0.22, -0.69, 1.35, -0.6, 2.27, -0.65, -0.07, 0.41, -0.82, 0.82, -0.13, -1.53, -0.63, 0.19, 0.17, 1.36, -0.71, -1.25, -0.26, 0.63, 1.16, 0.66, -0.69, 0.22, 0.98, -0.92, -0.04], "report": "Means over 127 cells, each ± its standard error. Learned potentials melted, quenched and relaxed them, and r²SCAN relaxed their middles further.\nLeft out: 1 because the gap was under 0.2 eV.\nThreshold shift from the blank: −0.12 ± 0.09 V. Single cells scatter by 0.97 V, with quartiles of −0.66, −0.13 and +0.44 V.\nThat is a dipole of −0.04 ± 0.03 D for each added cation, counted positive where the hafnia's side is positive.\nFrom the stack with no layer, the shift would be +0.14 ± 0.08 V. The check against measurements didn't settle which zero is better. The two zeros give opposite signs here.\nFormal ionic charges on the same atoms, with no electronic screening, would give −0.02 ± 0.40 V from the blank.\nIn 4 of the cells, HSE06 at fixed atoms moves the shift by −0.02 ± 0.03 V. That isn't included.\nNo measured shift was compared for Ga.\nNo measured shift was compared for Sm.\nGa: effective coordination number 4.1, with Ga–O bonds of 1.87 Å. Of its oxygens, 38% also bind Si and 60% Hf. Its depths have a standard deviation of 2.0 Å.\nSm: effective coordination number 5.3, with Sm–O bonds of 2.33 Å. Of its oxygens, 46% also bind Si and 55% Hf. Its depths have a standard deviation of 1.6 Å.\nAgainst the stack with no layer, Si–O–Si bridges change by −2.3 ± 0.2 a cell, and oxygens on just one Si by +4.7 ± 0.4. Against the blank, whose HfO₂ itself opens about two bridges, they change by −0.2 ± 0.2 and +0.6 ± 0.4.\nCells with an O–O bond: 1.\nThickness added to the stack with no layer: +2.27 ± 0.02 Å. The melt was held 2.23 Å taller, by an assumed 30.8 Å³ for each added cation with its oxygen, so this thickness mostly repeats an input.\nGap of the whole slab: 4.84 ± 0.05 eV, against 5.10 in the blank. It is r²SCAN's mean of 3.77 eV, plus the 1.07 eV that HSE06 adds in 4 of the cells.\nIn r²SCAN the highest filled state lies 95% on O, with 30% in the two unmelted outer layers. In r²SCAN the lowest empty state lies 52% on O, 27% on Hf, 14% on Ga, with 30% in the two unmelted outer layers. A state's shares are as our DFT code divides it among the atoms, and another division would give other shares.\nEnergy to take in a cation from Ga₂O₃ (space group 12, relaxed in r²SCAN in VASP) and Sm₂O₃ (space group 206, relaxed in r²SCAN in VASP): +0.19 ± 0.03 eV. It includes what the fast quench leaves in the glass.\nThe learned potential is poor for open 4f shells, so it melted Y in place of Sm, and only the DFT relaxation tells the two apart. There Sm is trivalent, with its 4f electrons held in the core, so their levels are left out of the gap.\nr²SCAN's root mean square force on the melted atoms was 0.35 eV/Å before it relaxed them. The largest force left in a cell has a median of 0.10 eV/Å, and is at most 5.19.", "notes_on_the_results": {"known_limit": "Where our DFT code holds a lanthanide's 4f shell in the core, it uses pslibrary's PAW files with an added f projector. That projector was set by agreement with VASP, so a repeat in VASP isn't wholly independent. "}, "run_times": ["melt and quench of 2 cells with the learned potential PET-MAD, 64 runs (164 atoms): 2,119 to 5,181 s each on 4 vCPUs (AMD EPYC, Intel Xeon).", "r²SCAN relaxation in our DFT code, 128 runs (164 atoms): 123 to 855 s each on 16 vCPUs (AMD EPYC, Intel Xeon).", "HSE06 single point in our DFT code, 4 runs (164 atoms): 440 to 937 s each on 16 vCPUs (AMD EPYC, Intel Xeon)."]}